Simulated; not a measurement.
{"formula": "Sr2NbMoO6", "space_group": "Fm-3m", "property": "effective masses", "method": {"name": "r²SCAN+U without spin–orbit coupling or phonons, as the bare bands' conductivity masses, averaged over each edge's carriers at 300 K", "program": "The DFT code and BoltzTraP2 26.3.1", "known_error": "We have no test on magnets, whose masses depend strongly on the functional and the U."}, "notes": ["The distance to the next band is the least at one k-point, among the states within 0.1 eV of the edge.", "The masses are averaged over magnetic domains.", "The moments are held in their order, which a real crystal may have lost at 300 K. Another order, even of nearly the same energy, can halve or double a heavy mass.", "These masses can depend strongly on the U, and with the same U two codes differed by a quarter in one of our tests. Real carriers in such a crystal may hop as small polarons, which are left out.", "The remaining notes are on the crystal's structure and ground state.", "The gap in r²SCAN+U may be too narrow, but a U on Mo or W can also open a gap in a crystal that is really a metal.", "r²SCAN+U can choose the wrong magnetic order, or give one to a crystal that really has none."], "values": {"electron_mass_mₑ": 0.67, "electron_density_of_states_mass_mₑ": 1.6, "effective_density_of_conduction_states_at_300_K_per_cm3": 4.8e+19, "distance_to_the_next_conduction_band_of_its_spin_eV": 0.8, "hole_mass_mₑ": 1.5, "hole_density_of_states_mass_mₑ": 3.0, "effective_density_of_valence_states_at_300_K_per_cm3": 1.3e+20, "distance_to_the_next_valence_band_of_its_spin_eV": 0.48}, "structure": {"cell": {"a": 8.093}, "sites": [["Sr", "8c", 0.25, 0.25, 0.25], ["Nb", "4a", 0, 0, 0], ["Mo", "4b", 0.5, 0.5, 0.5], ["O", "24e", 0.2439, 0, 0]], "relaxed_in": "r²SCAN+U (U = 2.7 eV on Mo)", "starting_structure": "a calculated one from the Alexandria database"}, "ground_state": {"method": "r²SCAN+U", "program": "dft", "energy_above_hull_meV_per_atom": 21, "magnetic_order": "antiferromagnetic"}, "notes_on_the_results": {"notes": ["The magnetic cell is twice as large as the crystal's primitive cell. That folds the bands, so the next band can be the same one, brought from another wavevector.", "The remaining notes are on the crystal's structure and ground state.", "The crystal lies 21 meV per atom above another structure of this formula, one from Alexandria in space group P2_1/c."]}, "run_times": {"this_property": ["r²SCAN+U single point with band energies, 5 runs (20 atoms, 150 k-points, spin-polarised): from 21 s (bands at 30 k-points) to 66 s (bands at 320 k-points) on 16 vCPUs (Intel Xeon), summing to 4.4 min.", "BoltzTraP2, band interpolation and Boltzmann transport (20 atoms, 4 bands, 408 irreducible k-points): 5 s on 4 vCPUs (AMD EPYC).", "Together these used 70 vCPU-minutes."]}}